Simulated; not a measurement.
{"formula": "K2Pd3PtSe6", "space_group": "R-3m", "property": "effective masses", "method": {"name": "r²SCAN+rVV10 without spin–orbit coupling or phonons, as the bare bands' conductivity masses, averaged over each edge's carriers at 300 K", "program": "The DFT code and BoltzTraP2 26.3.1", "known_error": "In our tests against HSE06 with spin–orbit coupling, r²SCAN's mean masses were 8% off for the electrons of 12 semiconductors and 13% off for the holes of nine, which were mostly too light."}, "notes": ["A carrier's mass is the harmonic mean over directions.", "The distance to the next band is the least at one k-point, among the states within 0.1 eV of the edge.", "Spin–orbit coupling on its heavy atoms can change the masses markedly.", "Coordinates of k are in the reciprocal axes of the conventional cell.", "The remaining notes are on the crystal's structure and ground state.", "The gap in r²SCAN+rVV10 is typically 20 to 30% too narrow, by our tests.", "With spin–orbit coupling a gap in r²SCAN+rVV10 is usually too narrow, so it needn't be nearer the real one than the gap without."], "structure": {"cell": {"a": 7.302, "c": 19.274}, "sites": [["K", "6c", 0, 0, 0.2997], ["Pd", "9d", 0.5, 0, 0.5], ["Pt", "3b", 0, 0, 0.5], ["Se", "18h", 0.1633, 0.8367, 0.0993]], "relaxed_in": "r²SCAN+rVV10", "starting_structure": "a calculated one from the Open Quantum Materials Database"}, "values": {"electron_mass_mₑ": 0.61, "electron_masses_by_direction_mₑ": {"in the ab plane": 0.53, "along c": 0.89}, "electron_density_of_states_mass_mₑ": 1.6, "effective_density_of_conduction_states_at_300_K_per_cm3": 5.2e+19, "conduction_bottom_at": "zone-boundary point k = (0, 0.5, 1)", "distance_to_the_next_conduction_band_eV": 0.17, "hole_mass_mₑ": 1.9, "hole_masses_by_direction_mₑ": {"in the ab plane": 1.9, "along c": 1.8}, "hole_density_of_states_mass_mₑ": 7.5, "effective_density_of_valence_states_at_300_K_per_cm3": 5.2e+20, "valence_top_at": "zone-boundary point k = (0, 0.5, 1)", "distance_to_the_next_valence_band_eV": 0.03}, "ground_state": {"method": "r²SCAN+rVV10", "program": "dft", "energy_above_hull_meV_per_atom": 0, "magnetic_order": "none"}, "run_times": {"this_property": ["r²SCAN+rVV10 single point with band energies, 2 runs (12 atoms, 50 k-points): 12 s (bands at 1 k-point) and 24 s (bands at 32 k-points) on 4 vCPUs (Intel Xeon).", "r²SCAN+rVV10 single point with band energies, 5 runs (12 atoms, 50 k-points): from 28 s (bands at 260 k-points) to 44 s (bands at 320 k-points) on 16 vCPUs (Intel Xeon), summing to 2.9 min.", "BoltzTraP2, band interpolation and Boltzmann transport (12 atoms, 7 bands, 716 irreducible k-points): 17 s on 4 vCPUs (AMD EPYC).", "Together these used 49 vCPU-minutes."]}}